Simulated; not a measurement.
{"fragment": "Al(CH3)3", "formula": "AlC3H9", "covered_by": "Al*, 12 in the cell, or 11.9 a nm²", "face": "Rh(111)", "about": "Part of a network of reactions for the thermal atomic layer deposition of Rh on itself. The slab was cut from the crystal at rev-vdW-DF2's lattice (a = 3.811 Å), and is 6.6 Å thick, with its lowest 50% of atoms held. In rev-vdW-DF2's tests of this slab with Cl, CO and an adatom, a finer k-mesh than the energies' moved an energy of adsorption by up to 0.01 eV (0.6%), a wider cell (where the site was the same) by 0.04 eV (2.1%), and more held layers by 0.06 eV (3.0%), where the percentages are of those energies' mean size. The clean slab has no moment in rev-vdW-DF2, but r²SCAN+rVV10 has a magnetic state that is 3 meV an atom lower, which isn't used.", "method": "Plane-wave PAW DFT in our DFT code. rev-vdW-DF2 made the structures and vibrations, from starts that learned potentials proposed, and r²SCAN+rVV10, optB88-vdW and RPBE are single points on those structures. optB88-vdW is close kin to rev-vdW-DF2, so their agreement shows little. RPBE has no dispersion, so it binds large fragments too weakly, to the slab and to each other. A star marks what is adsorbed. Energies are electronic, with no zero-point energy unless they say so. PET-MAD ran with D3 dispersion. The slab is Rh64, with its lowest 32 atoms held, in a cell of 1.01 nm² by 25 Å, with a dipole correction. Its k-mesh is 2×2 shifted for structures and 3×3 shifted for energies, which are extrapolated from a Gaussian smearing of 0.2 eV. Each energy had a search for lower electronic states. rev-vdW-DF2's also tested for a magnet, and the other methods have spin only where it found one. In a bond or a structure the slab's atoms are marked (s) and the layer's (l), and z is from the slab's highest atom under the layer alone. Atoms count as bonded within 1.22 times the sum of their covalent radii plus 0.1 Å, and hollows of different stacking aren't told apart. Wavenumbers are with the slab held still, so by the reduced mass the stretch of a bond to one of its atoms is too low, by up to about half where that atom is much the lighter. The layer is held still too, so the stretch of a heavy atom's bond to one of its light atoms can be several times too low. The layer serves as the surface. Its atoms stay near their places in the lowest arrangement found in which all touch the slab, and none of the slab's moves by over about 1.8 Å. Each energy is taken against that layer alone. Whatever the equation names is added to the whole layer. Whether such a layer would form, or last at a process's temperature, isn't tested here.", "the_layer_alone_in_rev-vdW-DF2": {"copies_by_their_bonds": {"Al to 3 Rh": 12}, "contacts_of_bonding_length_between_copies": {"Al–Al": 27}}, "known_errors": ["Against 9 binding energies of H, O and small molecules on Ru, Rh and Ir, derived from measurements, the mean absolute error was 0.33 eV (29% of the mean size) in rev-vdW-DF2, 0.49 (43%) in r²SCAN+rVV10, 0.33 (29%) in optB88-vdW and 0.29 (25%) in RPBE. In rev-vdW-DF2, all of them were too strong. RPBE's error is mostly that of NH₃ and two alkanes, which it binds too weakly or not at all. In rev-vdW-DF2, 7 differences between them of over 0.2 eV (0.61 on average) were 25% off, and 100% had the right sign. So rev-vdW-DF2 missed our pass mark (0.2 eV and 25%, with differences under 50% off and 85% right in sign). Trends between faces are barely tested. No measured case had a halogen, a precursor or a large ligand, or was on Mo or a compound.", "In all 26 whole reactions that were checked against tabulated enthalpies (of metal halides, carbonyls and RuO₄), all four methods put the way from the gaseous precursor to the film too far uphill, by a mean 1.6 to 1.9 eV a molecule (47% to 57% of the mean size). Their spread doesn't show this error, and how it's shared among the steps is unknown.", "That check is of clean faces. Among spectators only two values were checked, water's binding among O on Ru and CO's barrier to burning among O on Rh (with 0.44 of a layer, against the measured 0.5), and the mean absolute error was 0.18 eV (20% of the mean size) in rev-vdW-DF2, 0.33 (37%) in r²SCAN+rVV10, 0.18 (21%) in optB88-vdW and 0.27 (30%) in RPBE. These are too few for a pass.", "A lower arrangement may exist. A fragment that is no step's reactant has seldom had such a start.", "Of 161 random states and tops on covered faces, a search twice as long from another seed found one lower by over 0.1 eV for 29 (18%), by 1.12 eV at most, and only a higher one for 25. It found one for 1 of the 2 that had none.", "In 14 random cases with no spin in the narrower cells, VASP's r²SCAN+rVV10 gave the saddles' heights over their two ends within 0.008 eV of this program's on average (1.0% of their mean size), and 0.04 eV at worst."], "search": "The learned potential PET-MAD relaxed 112 starts, and then 64 changes to the lowest. The starts brought the free molecule down onto the layer, and as that could bond its centre to the surface, 48 more were docked. Another learned potential relaxed the lowest again, with more starts. DFT relaxed 5 of the proposed structures.", "reaction": "Al(CH3)3(g) → Al(CH3)3*", "its_energy_eV": {"covered": {"rev-vdW-DF2": -0.59, "r²SCAN+rVV10": -0.64, "optB88-vdW": -0.67, "RPBE": 0.14, "range": "0.81 eV, 159% of their mean size (0.08 eV without RPBE)", "signs": "differ, but only by RPBE's"}, "clean": {"rev-vdW-DF2": -2.23, "r²SCAN+rVV10": -2.65, "optB88-vdW": -2.16, "RPBE": -0.86}}, "rise_from_the_clean_face_eV": {"rev-vdW-DF2": 1.63, "r²SCAN+rVV10": 2.01, "optB88-vdW": 1.49, "RPBE": 1.0, "range": "1.01 eV, 66% of their mean size (0.52 eV without RPBE)", "signs": "agree"}, "in_rev-vdW-DF2": {"bonded": "Al to 2 Al", "bonded_on_the_clean_face": "Al to 3 Rh; C to 1 Rh (×2)", "bonds_to_the_slab_Å": {"Al1–Al(l)": [3.05, 3.05]}, "own_bonds_Å": {"Al1–C2": 2.0, "Al1–C6": 1.98, "Al1–C10": 2.0}, "bader_charge_e": -0.16, "bader_charges_e": {"Al1": 2.12, "C2": -0.7, "C6": -0.7, "C10": -0.7}, "work_function_eV": {"the_layer_alone": 4.6, "with_it": 4.78}, "wavenumbers_cm-1": "30 45 47 72 85 94 117 150 155 164 172 185 487 531 546 558 590 615 667 699 709 1147 1151 1160 1380 1385 1387 1388 1391 1401 2890 2895 2904 2968 2969 2970 2985 3000 3002", "structure_Å": "Al1 0.00 0.00 4.61; C2 -1.93 -0.12 5.12; H3 -2.47 -1.02 4.78; H4 -2.53 0.77 4.85; H5 -1.90 -0.16 6.23; C6 1.07 -1.65 4.90; H7 1.01 -1.91 5.97; H8 2.14 -1.52 4.65; H9 0.70 -2.52 4.34; C10 0.83 1.72 5.18; H11 0.84 1.68 6.28; H12 1.88 1.88 4.86; H13 0.25 2.62 4.89; Al(l) -1.30 -0.48 1.90; Al(l) 1.03 0.89 1.88"}, "notes": ["Al(CH3)3* is bound differently on the clean face (Al to 3 Rh; C to 1 Rh (×2)), so the two faces' values are of unlike states."], "doubts": ["Some of these results are doubtful; see the notes after them."], "notes_on_the_results": {"doubts": ["In rev-vdW-DF2 4 of 5 starts of Al(CH3)3* didn't stay as they were. The lowest of those became Al(CH3)* + 2 CH3*, 1.18 eV below the given state, which may be short-lived."]}, "run_times": ["a search for a fragment's layers with the learned potential PET-MAD (84 atoms): 578 s on 16 vCPUs (AMD EPYC).", "anneals by molecular dynamics, and relaxations with a learned potential, and not DFT (76 atoms): 73 s on one shared H100.", "relaxations with a learned potential, and not DFT, 2 runs (76 to 89 atoms): 1 to 17 s each on one shared H100.", "rev-vdW-DF2 relaxation of a slab in our DFT code, 9 runs (76 to 89 atoms): 26 to 573 s each on 16 vCPUs (AMD EPYC, Intel Xeon).", "rev-vdW-DF2 single point on a slab in our DFT code, with a search for lower electronic states, 4 runs (76 to 89 atoms): 24 to 756 s each on 16 vCPUs (AMD EPYC, Intel Xeon).", "a search for a fragment's poses with the learned potential PET-MAD (89 atoms): 944 s on 16 vCPUs (Intel Xeon).", "r²SCAN+rVV10 single point on a slab in our DFT code, with a search for lower electronic states, 2 runs (76 to 89 atoms): 311 to 338 s each on 16 vCPUs (Intel Xeon).", "optB88-vdW single point on a slab in our DFT code, with a search for lower electronic states, 2 runs (76 to 89 atoms): 70 to 122 s each on 16 vCPUs (Intel Xeon).", "RPBE single point on a slab in our DFT code, with a search for lower electronic states, 2 runs (76 to 89 atoms): 44 to 64 s each on 16 vCPUs (AMD EPYC).", "rev-vdW-DF2 force constants of an adsorbate by finite differences in our DFT code, 3 runs (89 atoms): 333 to 1,383 s each on 16 vCPUs (AMD EPYC, Intel Xeon)."]}